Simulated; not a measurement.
{"formula": "SrMg(SO4)2", "space_group": "R-3", "property": "band gap", "method": {"name": "HSE06, without phonons or spin–orbit coupling, but for the values that name the coupling", "program": "dft"}, "notes": ["Coordinates of k are in the reciprocal axes of the conventional cell."], "values": {"band_gap_eV": 8.22, "gap_type": "indirect", "valence_top_at": "zone-boundary point k = (0, 0, 1.5)", "conduction_bottom_at": "Γ", "least_direct_gap_eV": 8.27, "least_direct_gap_at": "Γ", "band_gap_with_spin_orbit_eV": 8.21}, "structure": {"cell": {"a": 4.794, "c": 21.244}, "sites": [["Sr", "3a", 0, 0, 0], ["Mg", "3b", 0, 0, 0.5], ["S", "6c", 0, 0, 0.2467], ["O", "6c", 0, 0, 0.3166], ["O", "18f", 0.0113, 0.2988, 0.2255]], "relaxed_in": "r²SCAN", "starting_structure": "a calculated one from the Alexandria database"}, "ground_state": {"method": "r²SCAN", "program": "dft", "energy_above_hull_meV_per_atom": 20, "band_gap_eV": 7.07, "magnetic_order": "none"}, "notes_on_the_results": {"notes": ["The gap with spin–orbit coupling is HSE06's, less the 0.01 eV that the coupling takes from the gap in r²SCAN on this structure."], "on_the_method": {"known_error": "In our tests on 19 crystals other than halides to which it gave over 6 eV, HSE06 missed the measured gap, mostly an edge of absorption, by 0.65 eV on average, and was usually too narrow."}}, "run_times": {"this_property": ["HSE06 single point with band energies (12 atoms, 49 k-points, bands at 4 k-points): 14 s on 16 vCPUs (AMD EPYC).", "r²SCAN+SOC single point with band energies (12 atoms, 81 k-points, with a search for the band edges over many further k-points): 16 s on 16 vCPUs (AMD EPYC).", "Together these used 8.0 vCPU-minutes.", "Of these, the runs added for a study of the band edges with spin–orbit coupling (methods run: r²SCAN+SOC) used 4.3 vCPU-minutes.", "A calculation may also rest on runs that weren't added for it."]}}